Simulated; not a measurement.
{"step": "SiHCl3* → SiCl3* + H*", "face": "NiSi(010)", "about": "Part of a network of reactions for the thermal atomic layer deposition of NiSi on itself. The slab was cut from the crystal at rev-vdW-DF2's lattice (a = 5.156, b = 3.364, c = 5.600 Å), and is 6.7 Å thick, with its lowest 40% of atoms held and Ni and Si outermost. In rev-vdW-DF2 its surface energy is 16% above that of the lowest face that was tried, (111), at chemical potentials midway between those of the film's equilibria with its two neighbouring solids. In rev-vdW-DF2's tests of this slab with Cl, CO and an adatom, a finer k-mesh than the energies' moved an energy of adsorption by up to 0.01 eV (0.9%), a wider cell (where the site was the same) by 0.05 eV (3.9%), and more held layers by 0.03 eV (2.3%), where the percentages are of those energies' mean size. Large adsorbates in the wide cell also shift the top atoms sideways, by up to 0.5 Å, which those tests don't cover. ", "method": "Plane-wave PAW DFT in our DFT code. rev-vdW-DF2 made the structures and vibrations, from starts that learned potentials proposed, and r²SCAN+rVV10, optB88-vdW and RPBE are single points on those structures. optB88-vdW is close kin to rev-vdW-DF2, so their agreement shows little, and RPBE has no dispersion, so it binds large fragments too weakly. A star marks what is adsorbed. Each fragment is alone in its cell on a clean face, where a film that grows is crowded and rough. Energies are electronic, with no zero-point energy unless they say so. The slab is Ni40Si40, with its lowest 32 atoms held, in a cell of 1.16 nm² by 25 Å, with a dipole correction. Its k-mesh is 2×2 shifted for structures and 3×3 shifted for energies, which are extrapolated from a Gaussian smearing of 0.2 eV. Each energy had a search for lower electronic states. rev-vdW-DF2's also tested for a magnet, and the other methods have spin only where it found one. Wavenumbers are with the slab held still, so by the reduced mass the stretch of a bond to one of its atoms is too low, by up to about half where that atom is much the lighter. Reactants and products are each at their lowest found, and apart, from runs that aren't among those timed here. For a metal complex that any cycle doses, a whole silane, H2, O2, O3 and N2O, that is only among the forms in which it lands from the gas. Free molecules and solids were relaxed in rev-vdW-DF2 too, in cells and meshes of their own, and each method has one cutoff for them and the slab. Atoms count as bonded within 1.22 times the sum of their covalent radii plus 0.1 Å, and hollows of different stacking aren't told apart.", "search": "The learned potential PET-MAD began 18 scans and 40 guesses with the bonds half made, and refined the lowest, which it also tried at 24 other places. Another learned potential climbed from 32 copies of the lowest tops. A second search began from a low pose of SiHCl3* that DFT had relaxed. DFT tried 3 of the lowest paths, and a lower one may exist. Moves between sites and conformers are taken to be faster than the step. One calculator jumped between all these structures, which is the likely cause of any warning on its trajectory's energy.", "known_errors": ["Against 15 barriers of small molecules on Ru, Rh, Ir and NiAl, derived from measurements (three are those of functionals that match molecular beams, one of them RPBE), the mean absolute error was 0.41 eV (46% of the mean size) in rev-vdW-DF2, 0.50 (55%) in r²SCAN+rVV10, 0.35 (39%) in optB88-vdW and 0.16 (18%) in RPBE. On average rev-vdW-DF2 put the 7 from the gas 0.56 eV (77%) too low, the 5 splittings on the surface 0.29 eV (31%) too low and the 3 recombinations 0.28 eV (22%) too high. In rev-vdW-DF2, 29 differences between them of over 0.2 eV (0.87 on average) were 58% off, and 86% had the right sign. So rev-vdW-DF2 missed our pass mark (0.2 eV and 25%, with differences under 50% off and 85% right in sign). RPBE met it. Trends between faces are barely tested. No measured case had a halogen, a precursor or a large ligand, or was on Mo or a silicide.", "A random 162 steps were searched again on PET-MAD alone, about three times as hard and from another seed. In rev-vdW-DF2 its top was over 0.1 eV lower (about 14% of a typical barrier) in 24, and that much higher in 11. Only 10 of the lower ones were converged saddles that lead to the products, and those were at most 0.5 eV lower.", "As a test of the program alone, VASP made r²SCAN+rVV10 single points on the same structures for 1099 steps of smaller fragments without spin. Its barriers differed from our DFT code's by a mean 0.004 eV (0.6% of their mean size), and by at most 0.03."], "outcome": "The top is a saddle that was converged on DFT's forces, with a negative curvature along its mode. DFT relaxations from its two sides gave the structures before and after it. Those could stop at 0.05 eV/Å, so either may be a shelf and no true minimum.", "top_above_the_reactants_eV": {"rev-vdW-DF2": 0.01, "r²SCAN+rVV10": 0.0, "optB88-vdW": -0.01, "RPBE": -0.02, "range": "0.03 eV, of values near zero (0.02 eV without RPBE)"}, "top_above_the_free_molecule_eV": {"rev-vdW-DF2": -1.01, "r²SCAN+rVV10": -1.24, "optB88-vdW": -0.99, "RPBE": 0.12, "range": "1.36 eV, 162% of their mean size (0.25 eV without RPBE)", "signs": "differ, but only by RPBE's"}, "reaction_energy_eV": {"rev-vdW-DF2": -0.49, "r²SCAN+rVV10": -0.56, "optB88-vdW": -0.56, "RPBE": -0.63, "range": "0.14 eV, 25% of their mean size (0.07 eV without RPBE)", "signs": "agree"}, "rates": {"about": "By transition-state theory, at kT/h over the highest in free energy of the top and the two sides, with no tunnelling, diffusion or count of equivalent paths. Where two fragments meet, a constant is per site, and is to be multiplied by both coverages. The adsorbate's atoms vibrate harmonically on a rigid slab, with imaginary modes and those under 50 cm⁻¹ raised to that, which understates the entropy of what is loosely bound.", "°C": [200, 300, 400], "forward": {"rev-vdW-DF2_zero_point_change_to_the_top_eV": -0.01, "rev-vdW-DF2_prefactor_over_the_top_at_300_°C_per_s": "2.5e+12", "log10_rate_constant_per_s": {"rev-vdW-DF2": [12.4, 12.4, 12.4], "r²SCAN+rVV10": [12.4, 12.4, 12.4], "optB88-vdW": [12.5, 12.5, 12.5], "RPBE": [12.6, 12.6, 12.6], "range": [0.2, 0.2, 0.2], "range_without_RPBE": [0.1, 0.1, 0.1]}}, "backward": {"rev-vdW-DF2_zero_point_change_to_the_top_eV": -0.01, "rev-vdW-DF2_prefactor_over_the_top_at_300_°C_per_s": "6.3e+11", "log10_rate_constant_per_s": {"rev-vdW-DF2": [6.7, 7.6, 8.2], "r²SCAN+rVV10": [5.9, 6.9, 7.7], "optB88-vdW": [6.1, 7.1, 7.8], "RPBE": [5.4, 6.5, 7.3], "range": [1.3, 1.1, 0.9], "range_without_RPBE": [0.8, 0.7, 0.5]}}, "from_the_gas": {"about": "Of an ideal gas that is trapped at every collision, and then either leaves or takes this step, on 15 sites a nm².", "collisions_per_site_and_s_at_10_Pa": [6900.0, 6300.0, 5800.0], "log10_chance_per_collision": {"rev-vdW-DF2": [0.0, 0.0, 0.0], "r²SCAN+rVV10": [0.0, 0.0, 0.0], "optB88-vdW": [0.0, 0.0, 0.0], "RPBE": [-6.3, -5.9, -5.7], "range": [6.3, 5.9, 5.7], "range_without_RPBE": [0.0, 0.0, 0.0]}}}, "in_rev-vdW-DF2": {"apart": {"SiHCl3*": "Cl to 1 Ni (×2); Si to 1 Si; H to 1 Si", "SiCl3*": "Si to 1 Si; Cl to 1 Ni", "H*": "H to 1 Si"}, "along_the_path": {"before": {"eV_against_the_top_on_the_structures_mesh": -0.01, "parting_Si2–H3_Å": 1.73, "bonded": "Cl to 1 Ni (×2); Si to 1 Si; H to 1 Si"}, "top": {"eV_against_the_top_on_the_structures_mesh": 0.0, "parting_Si2–H3_Å": 1.89, "bonded": "Cl to 1 Ni (×2); Si to 1 Si; H to 1 Si"}, "after": {"eV_against_the_top_on_the_structures_mesh": -0.51, "parting_Si2–H3_Å": 2.99, "bonded": "Si to 1 Si; H to 1 Si; Cl to 1 Ni"}}, "at_the_top": {"bonds_to_the_slab_Å": {"Cl1–Ni(s)": [2.5], "Si2–Si(s)": [2.35], "H3–Si(s)": [1.57], "Cl4–Ni(s)": [2.35]}, "own_bonds_Å": {"Cl1–Si2": 2.23, "Si2–H3": 1.89, "Si2–Cl4": 2.24, "Si2–Cl5": 2.08}, "bader_charge_e": -0.99, "bader_charges_e": {"Cl1": -0.65, "Si2": 1.63, "H3": -0.62, "Cl4": -0.63, "Cl5": -0.71}, "work_function_eV": {"clean": 5.01, "with_it": 5.2}, "d_band_centre_of_the_bonded_atoms_when_clean_eV": -1.77, "largest_move_of_a_slab_atom_Å": 0.27, "wavenumbers_cm-1": "40i 67 76 94 106 138 183 211 230 355 357 500 645 807 1694", "structure_Å": "Cl1 0.00 0.00 2.39; Si2 -1.39 1.70 2.03; H3 -2.22 0.16 1.31; Cl4 -3.56 2.20 2.26; Cl5 -0.81 2.77 3.73; Ni(s) 0.73 -0.69 0.10; Si(s) -0.69 2.66 0.00; Si(s) -2.92 0.14 -0.09; Ni(s) -4.43 1.86 0.11"}}, "notes": ["In RPBE the reactant lies above the free molecule at this structure, so that method's rates here mean little."], "run_times": ["a search for a fragment's poses with the learned potential PET-MAD (85 atoms): 927 s on 16 vCPUs (Intel Xeon).", "a search for a step's saddles with the learned potential PET-MAD, 2 runs (85 atoms): 622 to 1,145 s each on 16 vCPUs (AMD EPYC, Intel Xeon).", "rev-vdW-DF2 search for a saddle and its ends in our DFT code, with the learned potential PET-MAD choosing the steps, 3 runs (85 atoms): 295 to 1,690 s each on 16 vCPUs (AMD EPYC, Intel Xeon).", "rev-vdW-DF2 relaxation of a slab in our DFT code (80 atoms): 40 s on 16 vCPUs (Intel Xeon).", "rev-vdW-DF2 single point on a slab in our DFT code, with a search for lower electronic states, 3 runs (80 to 85 atoms): 38 to 545 s each on 16 vCPUs (AMD EPYC, Intel Xeon).", "r²SCAN+rVV10 single point on a slab in our DFT code, with a search for lower electronic states, 2 runs (80 to 85 atoms): 181 to 477 s each on 16 vCPUs (AMD EPYC, Intel Xeon).", "optB88-vdW single point on a slab in our DFT code, with a search for lower electronic states, 2 runs (80 to 85 atoms): 35 to 61 s each on 16 vCPUs (AMD EPYC, Intel Xeon).", "RPBE single point on a slab in our DFT code, with a search for lower electronic states, 2 runs (80 to 85 atoms): 28 to 51 s each on 16 vCPUs (AMD EPYC).", "searches for saddles and their ends with a learned potential, and not DFT (85 atoms): 19 s on one shared H100.", "rev-vdW-DF2 force constants of an adsorbate by finite differences in our DFT code (85 atoms): 732 s on 16 vCPUs (AMD EPYC)."]}